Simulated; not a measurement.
{"formula": "La2Mn3Sb3O14", "space_group": "C2/m", "property": "lattice thermal conductivity", "of": {"temperature_K": 300}, "method": {"name": "harmonic phonons by finite displacements in r²SCAN+U", "program": "Our DFT code for the forces and phonopy 4.13 for the interpolation, with our own scripts for the force constants and sums", "known_error": "In our tests of r²SCAN, 11 of 136 crystals with a measured structure had an imaginary mode, and in 7 crystals whose lowest mode was at 20i to 73i cm⁻¹, VASP's lay within 9 cm⁻¹ of it."}, "notes": ["Its magnetic state has less symmetry than its space group, as has any distortion that comes with it, which can split modes, and where it makes two kinds of one named point, the softer is listed.", "The values leave out spin–orbit coupling.", "The remaining notes are on the crystal's structure and ground state.", "In our tests on oxides of divalent Mn or Ni, the gap in r²SCAN with a U was mostly too narrow, by up to 1.8 eV.", "r²SCAN+U can choose the wrong magnetic order, or give one to a crystal that really has none."], "caution": "Some of these results are doubtful; see the notes after them.", "structure": {"cell": {"a": 12.683, "b": 7.364, "c": 7.272, "beta": 124.67}, "sites": [["La", "2a", 0, 0, 0], ["La", "2c", 0, 0, 0.5], ["Mn", "2b", 0, 0.5, 0], ["Mn", "4f", 0.25, 0.25, 0.5], ["Sb", "2d", 0, 0.5, 0.5], ["Sb", "4e", 0.25, 0.25, 0], ["O", "4i", 0.1452, 0, 0.398], ["O", "4i", 0.1749, 0, 0.9169], ["O", "4i", 0.4321, 0, 0.6849], ["O", "8j", 0.1241, 0.3005, 0.6731], ["O", "8j", 0.1287, 0.2908, 0.076]], "relaxed_in": "r²SCAN+U (U = 1.7 eV on Mn)", "starting_structure": "a calculated one from the Materials Project"}, "values": {"conductivity_W_per_m_K": null}, "ground_state": {"method": "r²SCAN+U", "program": "our DFT code", "energy_above_hull_meV_per_atom": 46, "magnetic_order": "ferrimagnetic", "kind_of_order_is_decided_in_this_method": false}, "notes_on_the_results": {"notes": ["No conductivity was calculated, since the Boltzmann equation needs every phonon to be real.", "There are imaginary modes at 8 of the 8 wavevectors that were calculated. The lowest calculated mode is 92i cm⁻¹ at Γ. It has 87% of its kinetic energy on Mn. Mn moves furthest. So the crystal would distort at 0 K, unless zero-point motion prevents it. Heat can make such a structure stable, which harmonic phonons can't show.", "The remaining notes are on the crystal's structure and ground state.", "The magnetic order is undecided, since the lowest states are too close to rank with confidence.", "The gap depends on the order: in r²SCAN+U and on the same k-points, another state, with opposed spins and no net moment, has a gap that is 0.16 eV wider."]}, "run_times": {"this_property": ["Our DFT code, r²SCAN+U single point, 323 runs (spin-polarised): from 76 s (22 atoms, 192 k-points) to 7.9 min (44 atoms, 96 k-points) on 16 vCPUs (Intel Xeon), summing to 20 h.", "Our DFT code, PBEsol+U single point, 6 runs (22 atoms, spin-polarised): from 18 s (3×3×3 k-mesh, light settings) to 48 s (36 k-points) on 4 vCPUs (Intel Xeon), summing to 3.5 min.", "Our DFT code, PBEsol+U single point (22 atoms, 5×5×5 k-mesh, spin-polarised): 54 s on 16 vCPUs (Intel Xeon).", "Our DFT code, PBEsol+U search for the lowest filling of the orbitals, 3 runs (22 atoms, spin-polarised, light settings): from 18 s (2×2×2 k-mesh) to 27 s (12 k-points) on 4 vCPUs (Intel Xeon), summing to 69 s.", "Our DFT code, PBEsol+U relaxation, 2 runs (22 atoms, spin-polarised): 14 s (36 k-points, 5 steps) and 81 s (4×4×4 k-mesh, 11 steps) on 16 vCPUs (Intel Xeon).", "Our DFT code, PBEsol+U single point with band energies, 3 runs (22 atoms, 5×5×5 k-mesh, spin-polarised): from 49 s (bands at 55 k-points) to 65 s (bands at 114 k-points) on 16 vCPUs (Intel Xeon), summing to 2.8 min.", "Our DFT code, PBEsol+U DFPT permittivity and Born charges with their ground state (22 atoms, 108 k-points, further k-points of its own for the field's response, spin-polarised): 3.4 min on 16 vCPUs (Intel Xeon).", "phonopy, phonon spectrum and thermal properties from given force constants (22 atoms): 11 s on 4 vCPUs (AMD EPYC).", "phonopy, phonon density of states from given force constants (22 atoms): 5 s on 4 vCPUs (AMD EPYC).", "Together these used 319 vCPU-hours."]}}